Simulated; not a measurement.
{"formula": "NSe2", "space_group": "P1", "property": "infrared spectrum", "method": {"name": "r²SCAN+rVV10, from the harmonic vibrations at Γ and the Born charges, with the response to a field in r²SCAN", "program": "dft", "known_error": "In our tests of r²SCAN on 200 measured infrared and Raman lines of 41 crystals, half of the frequencies were within 1.6% and nine in ten within 7%, soft ones worst, but no intensity was compared with a measurement."}, "notes": ["By symmetry, the optical modes are 15A, seen in both Raman and infrared spectra.", "Only a few kinds of bond are examined in naming a mode's motion, so it may also stretch others.", "The lines are at their harmonic, transverse frequencies. Stability away from Γ wasn't calculated. Intensities are areas, averaged over directions and for a mole of the formula as it's written. A relative one has the largest as 100. Only the main shares of the kinetic energy are given.", "The remaining notes are on the crystal's structure and ground state.", "The gap in r²SCAN+rVV10 is typically 20 to 30% too narrow, by our tests."], "caution": "The crystal's structure or ground state is in some doubt; see the notes after the results.", "structure": {"cell": {"a": 4.513, "b": 5.789, "c": 7.069, "alpha": 68.32, "beta": 78.97, "gamma": 90.04}, "sites": [["N", "1a", 0, 0, 0], ["N", "1a", 0.2155, 0.1086, 0.9667], ["Se", "1a", 0.3373, 0.0648, 0.4414], ["Se", "1a", 0.5075, 0.734, 0.6882], ["Se", "1a", 0.6919, 0.4179, 0.2838], ["Se", "1a", 0.8654, 0.5264, 0.5298]], "relaxed_in": "r²SCAN+rVV10", "starting_structure": "a calculated one from the Open Quantum Materials Database"}, "values": {"infrared_active_lines": 15, "strongest_line_cm-1": 122, "its_intensity_km_per_mol": 2.42, "total_intensity_km_per_mol": 9.85, "highest_polar_longitudinal_frequency_cm-1": 2392, "lines": [{"frequency_cm-1": 41, "symmetry": "A", "relative_intensity": 0, "raman_active": true, "kinetic_energy": "N 92%", "motion": "shifts N₂ groups"}, {"frequency_cm-1": 52, "symmetry": "A", "relative_intensity": 35, "raman_active": true, "kinetic_energy": "Se 87%"}, {"frequency_cm-1": 61, "symmetry": "A", "relative_intensity": 3, "raman_active": true, "kinetic_energy": "N 68%, Se 32%"}, {"frequency_cm-1": 69, "symmetry": "A", "relative_intensity": 5, "raman_active": true, "kinetic_energy": "Se 75%, N 25%"}, {"frequency_cm-1": 80, "symmetry": "A", "relative_intensity": 11, "raman_active": true, "kinetic_energy": "N 87%", "motion": "shifts N₂ groups"}, {"frequency_cm-1": 97, "symmetry": "A", "relative_intensity": 27, "raman_active": true, "kinetic_energy": "N 66%, Se 34%"}, {"frequency_cm-1": 103, "symmetry": "A", "relative_intensity": 58, "raman_active": true, "kinetic_energy": "Se 80%, N 20%"}, {"frequency_cm-1": 112, "symmetry": "A", "relative_intensity": 33, "raman_active": true, "kinetic_energy": "N 83%, Se 17%", "motion": "turns N₂ groups"}, {"frequency_cm-1": 122, "symmetry": "A", "relative_intensity": 100, "raman_active": true, "kinetic_energy": "Se 82%, N 18%"}, {"frequency_cm-1": 133, "symmetry": "A", "relative_intensity": 11, "raman_active": true, "kinetic_energy": "Se 97%"}, {"frequency_cm-1": 211, "symmetry": "A", "relative_intensity": 24, "raman_active": true, "kinetic_energy": "Se 100%", "motion": "stretches Se–Se"}, {"frequency_cm-1": 244, "symmetry": "A", "relative_intensity": 3, "raman_active": true, "kinetic_energy": "Se 100%", "motion": "stretches Se–Se"}, {"frequency_cm-1": 255, "symmetry": "A", "relative_intensity": 33, "raman_active": true, "kinetic_energy": "Se 100%", "motion": "stretches Se–Se"}, {"frequency_cm-1": 279, "symmetry": "A", "relative_intensity": 34, "raman_active": true, "kinetic_energy": "Se 100%", "motion": "stretches Se–Se"}, {"frequency_cm-1": 2391, "symmetry": "A", "relative_intensity": 28, "raman_active": true, "kinetic_energy": "N 100%", "motion": "stretches N–N"}]}, "ground_state": {"method": "r²SCAN+rVV10", "program": "dft", "energy_above_hull_meV_per_atom": 62, "magnetic_order": "none"}, "notes_on_the_results": {"notes": ["The Born charges, as means over directions and each element's atoms, are −0.04 for N and 0.02 for Se. A line's dipole needn't follow from the mean Born charges, since their principal values run from −0.43 to 0.51 for Se.", "The remaining notes are on the crystal's structure and ground state.", "The crystal's relaxation moved far from the starting structure."]}, "run_times": {"this_property": ["r²SCAN+rVV10 finite-difference Γ-point phonons with their ground state (6 atoms, 144 k-points): 3.4 min on 16 vCPUs (Intel Xeon).", "r²SCAN DFPT permittivity and Born charges with their ground state (6 atoms, 144 k-points, further k-points of its own for the field's response): 61 s on 16 vCPUs (AMD EPYC).", "Together these used 71 vCPU-minutes."]}}